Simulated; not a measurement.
{"formula": "Ba2Sr4Bi3O2", "space_group": "I4/mmm", "property": "optical response and colour of a metal", "method": {"name": "r²SCAN+rVV10", "program": "dft", "known_error": "In our tests on 21 metals, its reflectance near 633 nm missed the measured one by 4 percentage points in the median, but by 19 to 28 in copper, TiN and AuAl₂, and in an earlier test by 38 in VN."}, "notes": ["The spectrum is that of independent particles, without local fields or spin–orbit coupling. The free electrons' damping isn't calculated, but taken as 0.1 eV. The transitions between bands are smeared by 0.1 eV, and their lifetimes, which would smooth peaks and dips, are left out.", "A reflectance is a flat surface's at normal incidence, and the colour is that of its mirror reflection in daylight. They and ε are means over polarisations. The film is free-standing and has that mean ε, and the sunlight is AM1.5G. The sphere is far smaller than the wavelength, and a value for a range is a mean over photon energy.", "The lowest plasmon is taken as the first energy at which ε₁ rises through zero with an ε₂ under 2, or under 5 if that zero is sharp. The strongest peak of energy loss can lie far higher."], "structure": {"cell": {"a": 5.083, "c": 27.564}, "sites": [["Ba", "4e", 0, 0, 0.3082], ["Sr", "8g", 0, 0.5, 0.0824], ["Bi", "2a", 0, 0, 0], ["Bi", "4e", 0, 0, 0.1723], ["O", "4e", 0, 0, 0.401]], "relaxed_in": "r²SCAN+rVV10", "starting_structure": "a calculated one from the Alexandria database"}, "values": {"unscreened_plasma_energy_of_free_electrons_eV": 1.81, "least_unscreened_plasma_energy_over_polarisations_eV": 0.75, "polarisation_of_plasmon_and_onset": "across c", "lowest_plasmon_eV": 1.15, "interband_onset_eV": null, "width_of_clear_window_above_plasmon_eV": 1.08, "reflectance_percent": {"450 nm": 31, "550 nm": 23, "633 nm": 19, "650 nm": 18}, "permittivity_at_633_nm": {"ε1": 6.5, "ε2": 0.51}, "interband_ε2": {"0.5 eV": 22, "0.75 eV": 5.4, "1 eV": 2.5, "1.25 eV": 1.3, "1.5 eV": 0.51, "2 eV": 0.57, "3 eV": 6.0, "5 eV": 7.6}, "colour_CIELAB": {"L*": 55, "a*": -3, "b*": -11, "C*": 11}, "sunlight_absorbed_by_an_opaque_piece_percent": 73, "daylight_through_a_10_nm_film_percent": 76, "width_of_hyperbolic_range_eV": 0.0, "absorption_of_a_small_sphere_in_water_um2_per_um3": {"400 to 700 nm": 6.1, "700 to 1350 nm": 9.8}, "mean_interband_ε2_from_800_to_2500_nm": 4.7}, "ground_state": {"method": "r²SCAN+rVV10", "program": "dft", "energy_above_hull_meV_per_atom": 91, "magnetic_order": "none"}, "notes_on_the_results": {"notes": ["The free electrons' plasma energy is 1.81 eV (2.2 across c and 0.8 along c). The plasmon is given for light polarised across c, where the crystal conducts best. With the transitions between bands, the lowest plasmon lies at 1.15 eV, where that polarisation's ε₁ rises through zero and ε₂, with the free electrons' part, is 0.86. By axis, the lowest plasmons are: 1.15 eV across c and none under 8 eV (a zero at 0.71 eV is too damped) along c.", "Up to 8 eV, the mean ε₂ of the transitions between bands has local peaks of 7.1 at 2.8 eV and 9.5 at 4.8 eV. For light polarised across c, the ε₂ of the transitions between bands is already over 1 at 0.3 eV, the lowest energy that is looked at, so no onset is given. But it falls under 1 higher up. Counting only energies below 5 eV, it stays there longest from 0.95 eV, and that stretch ends at 2.24 eV. It stays under 1 from the plasmon up to 2.24 eV, which is a clear window of 1.08 eV.", "At 633 nm, depending on the polarisation, it reflects 17% across c and 22% along c, a contrast of 5 points.", "Between 0.5 and 5 eV, a small sphere of it in water absorbs with its most prominent peak at 0.97 eV, where its cross-section for each volume is 55 μm² per μm³ and ε is −3.4 + 1.3i for the polarisation that absorbs most. The sphere's plasmon needs ε₁ near −3.5 and a small ε₂.", "From 4.87 eV to 5.40 eV, ε₁ is negative for one polarisation and positive for another, and that is the widest of several such stretches. But to count as hyperbolic it has to be larger in size than ε₂ in both, and no such range is 0.05 eV wide. Within that stretch it comes nearest at 5.04 eV, where ε is −0.67 + 7.6i across c and 2.5 + 7.1i along c.", "The remaining notes are on the crystal's structure and ground state.", "Spin–orbit coupling takes the ground state's density of states at the Fermi level from 0.49 to 0.34 per eV per atom."]}, "run_times": {"this_property": ["r²SCAN+rVV10 single point with independent-particle optics (11 atoms, 243 k-points, 185 bands, k·p interpolation between the k-points): 2.0 min on 4 vCPUs (AMD EPYC)."]}}